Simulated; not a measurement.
{"formula": "Pr4N2Te3", "space_group": "Pnma", "property": "refractive index and optical absorption", "method": {"name": "r²SCAN+rVV10 by independent particles, moved to HSE06's gap, without excitons, local fields, phonons or spin–orbit coupling", "program": "our DFT code", "known_error": "We have no test with 4f electrons held in the core, and in our tests on 54 other crystals with direct gaps over 1.2 eV, it missed the refractive index measured below the gap by 3% on average."}, "notes": ["If p, d or f levels of Te form a band edge, spin–orbit coupling mixes them, which can brighten a weak or forbidden transition, though not one that parity forbids, and can shrink the spread between polarisations. The 4f electrons of Pr are held in the core, so every transition from or to them is missing, and the real crystal can absorb light below these onsets.", "The onsets share the error of HSE06's gap. In our tests on six semiconductors with 4f electrons in the core, HSE06's gap was narrower than the measured one, mostly an edge of absorption, by 0.35 eV on average and by up to 0.6.", "The remaining notes are on the crystal's structure and ground state.", "Pr is calculated as trivalent, with its 4f electrons held in the core, so their moment and levels are left out. Its PAW file is pslibrary's, regenerated with an added f projector that was set by agreement with VASP.", "Without spin–orbit coupling, a narrow gap in r²SCAN+rVV10 of a compound of Sb, Te, Hg or Tl can be too wide as well as too narrow.", "The ground state's values with spin–orbit coupling are our DFT code's without it, plus the changes that VASP finds in r²SCAN, since our DFT code can't add it with our PAW files that hold 4f electrons in the core."], "caution": "Some of these results are doubtful; see the notes after them.", "values": {"refractive_index_at_long_wavelengths": 2.86, "electronic_permittivity": 8.17, "refractive_index_at_589_nm": 3.35, "refractive_index_at_589_nm_by_polarisation": {"along a": 3.14, "along b": 3.63, "along c": 3.26}, "birefringence_at_long_wavelengths": 0.153, "birefringence_at_589_nm": 0.493, "abbe_number": null, "onset_of_direct_absorption_at_1_per_μm_eV": 1.89, "onset_above_band_gap_eV": 0.54, "onset_of_direct_absorption_at_10_per_μm_eV": 2.52, "direct_absorption_at_589_nm_per_μm": 2.8, "efficiency_of_an_ideal_solar_cell_0.5_μm_thick_by_direct_absorption_percent": 17.9}, "structure": {"cell": {"a": 7.423, "b": 11.815, "c": 11.445}, "sites": [["Pr", "4c", 0.0918, 0.25, 0.1602], ["Pr", "4c", 0.2263, 0.25, 0.5304], ["Pr", "8d", 0.147, 0.0502, 0.8898], ["N", "8d", 0.0534, 0.622, 0.9669], ["Te", "4c", 0.4175, 0.25, 0.7732], ["Te", "8d", 0.0661, 0.5788, 0.6354]], "relaxed_in": "r²SCAN+rVV10", "starting_structure": "a calculated one from the Materials Project"}, "ground_state": {"method": "r²SCAN+rVV10", "program": "our DFT code", "energy_above_hull_meV_per_atom": 0, "magnetic_order_without_4f_moments": "none"}, "notes_on_the_results": {"notes": ["Every transition is moved up by 0.41 eV, which makes the least direct gap 1.57 eV, as in HSE06. The band gap in HSE06 is 1.35 eV, and without phonons nothing is absorbed between the two.", "The transition across r²SCAN+rVV10's least direct gap, at Γ, is forbidden or nearly so: its Kane energy 2|p|²/m is under 0.01 eV. The first transition at that point whose mean Kane energy is 1 eV or more lies 1.18 eV higher.", "Direct absorption that is under 1 per μm, but can still matter in a thick piece, begins at the least direct gap of 1.57 eV.", "Some polarisation reaches 1 per μm at 1.78 eV, and at 2.17 eV all of them do, a spread of 0.39 eV. By axis, it is first reached at 1.78 eV along a, 1.93 eV along b and 2.17 eV along c.", "Up to 9 eV, the mean ε₂, smoothed by 0.1 eV, has a peak of 12 at 4.8 eV.", "Light of 589 nm lies above the direct gap, so the index there is the real part of a complex one, which we haven't tested and which can change fast with the wavelength. The mean index rises by 0.2524 from 656 to 486 nm, for an Abbe number of 9.3, which doesn't count, since the crystal absorbs at or near those wavelengths.", "Sunlight (AM1.5G) offers 34.6 mA/cm² above the band gap of 1.35 eV, of which a film 500 nm thick on a mirror, with no reflection at its front, absorbs 18.7 by direct transitions. With only the radiative loss of a perfect absorber with that gap, a film's efficiency would be 17.9%.", "The remaining notes are on the crystal's structure and ground state.", "Learned potentials relaxed some other structures of this formula and put them higher, and DFT didn't calculate them, so one may still be lower."]}, "run_times": {"this_property": ["Our DFT code, HSE06 single point with band energies (36 atoms, 4 k-points, bands at 7 k-points): 8.6 min on 32 vCPUs (AMD EPYC).", "Our DFT code, r²SCAN+rVV10 single point with independent-particle optics (36 atoms, 45 k-points, 462 bands, k·p interpolation between the k-points): 2.1 min on 16 vCPUs (AMD EPYC).", "Our DFT code, r²SCAN+rVV10 single point with independent-particle optics (36 atoms, 45 k-points, 1 k-point for the optics, 135 empty bands): 56 s on 16 vCPUs (AMD EPYC).", "Together these used 5.4 vCPU-hours."]}}